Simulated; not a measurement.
{"formula": "PtAsS", "space_group": "Pca2_1", "property": "relaxed structure and formation energy", "method": {"name": "r²SCAN", "program": "our DFT code", "known_error": "On compounds other than oxides and halides in our tests, it missed measured formation enthalpies by 0.06 eV per atom and volumes by 1.6% on average. Its competing phases and elements may have used any of our builds. Put on one zero, their energies agreed within 0.13 meV per atom in nine of ten, but about one magnetic run in fifty ended in another state."}, "notes": ["A learned potential took the relaxation's first steps, and DFT finished it. No distortion of lower symmetry was looked for, except any that an order of spins or orbitals brings, so the crystal may be unstable against one.", "The values with spin–orbit coupling rest on a further run, with no atom moved. All the others leave it out. In our tests on six compounds, our DFT code and VASP differed by 0.01 eV per atom on average in the coupling's effect on the formation energy.", "The hull is built from a list of measured and predicted phases of these elements, in the same method. Most of those were relaxed by a learned potential and then loosely by DFT, which in a few left the potential's cell as it was.", "In our tests the cohesive energies of 22 transition metals missed by 0.4 eV per atom on average, and a compound carries its elements' errors in proportion.", "The states at the Fermi level are averaged over about 0.1 eV.", "The formation energy is relative to fcc Pt, black As (not its usual form) and orthorhombic S₈."], "structure": {"cell": {"a": 5.919, "b": 5.914, "c": 6.156}, "sites": [["Pt", "4a", -0.0034, 0.2481, 0], ["As", "4a", 0.1123, 0.8644, 0.1201], ["S", "4a", 0.1151, 0.3632, 0.4097]], "relaxed_in": "r²SCAN", "before_relaxation": {"source": "a calculated one from the Alexandria database", "space_group": "Pca2_1", "cell": {"a": 6.023, "b": 6.027, "c": 6.03}, "sites": [["Pt", "4a", 0.0001, 0.2488, 0], ["As", "4a", 0.1122, 0.8626, 0.1139], ["S", "4a", 0.1132, 0.3631, 0.3898]]}}, "values": {"formation_energy_eV_per_atom": -0.442, "energy_above_hull_meV_per_atom": 79, "cohesive_energy_eV_per_atom": 4.28, "band_gap_eV": 0.0, "states_at_fermi_level_per_eV_per_atom": 0.44, "unenhanced_sommerfeld_coefficient_mJ_per_K2_per_mol_of_atoms": 1.04, "density_g_per_cm3": 9.31, "volume_Å3_per_atom": 17.96, "magnetic_order": "none", "formation_energy_with_spin_orbit_eV_per_atom": -0.426, "band_gap_with_spin_orbit_eV": 0.0, "states_at_fermi_level_with_spin_orbit_per_eV_per_atom": 0.44, "dimensions_of_bonding": 3, "is_polar": true, "nearest_neighbours_Å": {"As–S": 2.3, "Pt–S": 2.46}, "neighbours": {"Pt": "3 S (2 at 2.46 and 1 at 2.70 Å) and 3 As (2 at 2.48 and 1 at 2.52 Å) [PtS₃As₃ octahedron, uneven bonds, angles 83 to 96°]", "As": "1 S at 2.30 Å and 3 Pt (2 at 2.48 and 1 at 2.52 Å)", "S": "1 As at 2.30 Å and 3 Pt (2 at 2.46 and 1 at 2.70 Å)"}, "lowest_mixture_of_other_formulas": [{"formula": "PtAs2", "space_group": "Pa-3", "share_of_atoms": 0.5, "formation_energy_eV_per_atom": -0.592, "structure_is_from": "the Materials Project"}, {"formula": "PtS2", "space_group": "P-3m1", "share_of_atoms": 0.5, "formation_energy_eV_per_atom": -0.45, "structure_is_from": "the Materials Project"}], "energy_above_that_mixture_meV_per_atom": 79}, "notes_on_the_results": {"notes": ["Through its 3 S, Pt shares corners with 6 Pt (Pt–S–Pt 112 to 117°). That count leaves out As.", "Another structure of this formula, one from the Materials Project in space group P2_13, lies 7 meV per atom below the crystal. That structure has a formation energy of −0.450 eV per atom and 17.9 Å³ per atom, and is listed with 12 atoms in its primitive cell. On its own mesh of k-points, that structure's gap is zero in r²SCAN.", "No lower state came from starting with parallel or opposed spins."]}, "run_times": {"relaxation_and_ground_state": ["The learned potential PET-MAD, first guess at the structure, which DFT may not use (12 atoms): 16 s on 4 vCPUs (AMD EPYC).", "Our DFT code, r²SCAN single point, 7 runs (12 atoms): from 31 s (150 k-points, light settings) to 65 s (392 k-points) on 4 vCPUs (Intel Xeon), summing to 5.4 min.", "Our DFT code, r²SCAN single point, 5 runs (spin-polarised, light settings): from 10 s (24 atoms, 80 k-points) to 28 s (12 atoms, 150 k-points) on 16 vCPUs, summing to 80 s.", "Our DFT code, r²SCAN relaxation (12 atoms, 200 k-points, 10 steps): 19 s on 16 vCPUs (AMD EPYC).", "Our DFT code, r²SCAN single point with band energies (12 atoms, 200 k-points, bands at 205 k-points): 27 s on 16 vCPUs (Intel Xeon).", "Our DFT code, r²SCAN single point with density of states (12 atoms, 5×5×5 k-mesh, 10×10×10 k-mesh for the density of states): 14 s on 16 vCPUs (AMD EPYC).", "Our DFT code, r²SCAN+SOC single point with density of states (12 atoms, 5×5×5 k-mesh, 10×10×10 k-mesh for the density of states): 40 s on 16 vCPUs (AMD EPYC).", "Together these used 71 vCPU-minutes."]}}